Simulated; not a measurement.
{"material": "amorphous Nb₅₉Ti₃₂Ge₉ oxide", "family": "optical oxide films and glasses", "design": {"base": "Nb", "second": "Ge", "second_percent": 9, "third": "Ti", "third_percent": 32, "fourth": null, "fourth_percent": 0}, "nominal_atomic_percent": {"Ge": 2.73, "Nb": 17.91, "O": 69.65, "Ti": 9.71}, "method": "One cell of this glass, which learned potentials quenched from the melt and DFT then relaxed. One cell's values scatter about the glass's. Springs kept the hot anions from pairing. So fast a quench leaves more disorder than a real glass has, and the composition may really crystallise or unmix. VASP then calculated the cells in r²SCAN+rVV10 at one k-point, without spin. A cell counts as relaxed if no force is over 0.15 eV/Å. A learned potential proposes how the ions follow a strain or a field, and directions in which it slides are pinned. That can leave one cell's modulus a fifth too high. The moduli are Voigt's averages, an upper bound. Neighbours are counted within 1.32 times the cation's usual distance to its three nearest anions, and their means are over the cations. The mean bond length averages each kind of bond's median. The formation energy is from the elements' crystals and molecules, whose runs had their own cutoff and k-meshes, with no correction. The electrons' responses are plain r²SCAN's. The spectrum is of independent electrons on a finer mesh, with the empty bands raised by HSE06's shift. Tauc's line is fitted where α is 30,000 to 200,000 per cm, and no gap is given where it ends well below the cells' lowest transitions. The index is at 633 nm, from ε∞ in a finite field, with that spectrum's dispersion.", "check_against_measurements": {"summary": "Against measurements on dense films and bulk glasses of oxides and oxynitrides, this method's mean error, and its root-mean-square error in a change, were: density 1% low and 5% (45 cases); Young's modulus 18% low and 21% (29 cases); index 1% high and 3% (34 cases); dielectric constant κ 3% low and 37% (76 cases); Tauc gap 13% low and 23% (31 cases, and 1 with no value). Over amorphous materials of all sorts, they were 1% high and 2% for 50 bond lengths, and 1% high and 13% for 53 coordination numbers. No formation energy or thermal conductivity was compared.", "properties": {"density": {"bar": "met", "least_change_taken_as_resolved": "12%"}, "Young's modulus": {"bar": "missed, with an error in a change of 21% (23% among films), against a bar of 11% and 64% for predicting no change", "least_change_taken_as_resolved": "26%"}, "refractive index": {"bar": "missed, with an error in a change of 4.1% among films, against a bar of 3.5% and 19% for predicting no change", "least_change_taken_as_resolved": "7%"}, "dielectric constant κ": {"bar": "missed, with an error in a change of 37% (45% among films), against a bar of 15% and 90% for predicting no change", "least_change_taken_as_resolved": "57%"}, "Tauc gap": {"bar": "missed, with an error in a change of 23%, against a bar of 9% and 39% for predicting no change", "least_change_taken_as_resolved": "26%"}, "mean bond length": {"bar": "missed, with an error in a change of 2.7% among films, against a bar of 2% and 22% for predicting no change", "least_change_taken_as_resolved": "4%"}, "mean coordination number": {"bar": "missed, with an error in a change of 13% (15% among films), against a bar of 10% and 69% for predicting no change", "least_change_taken_as_resolved": "17%"}}}, "atoms_in_the_cell": {"Ge": 3, "Nb": 18, "O": 71, "Ti": 10}, "density_g_per_cm3": 4.238, "youngs_modulus_gpa": 85.769, "mean_coordination": 5.452, "mean_bond_length_angstrom": 1.938, "formation_energy_ev_per_atom": -2.866, "static_dielectric_constant": 23.142, "refractive_index": 2.22, "tauc_gap_ev": 4.13, "bulk_modulus_gpa": 73.933, "shear_modulus_gpa": 32.82, "electronic_dielectric_constant": 4.661, "hse06_gap_between_levels_at_gamma_ev": 4.053, "failures": [], "structure_from_the_learned_potential": {"cubic_cell_side_angstrom": 11.135, "positions_angstrom": {"Ge": [[9.951, 4.359, 7.937], [6.259, 2.741, 9.011], [2.618, 7.742, 2.275]], "Nb": [[8.388, 1.416, 10.552], [3.918, 2.725, 2.488], [3.296, 2.903, 10.58], [2.476, 1.715, 5.76], [0.448, 1.672, 8.803], [1.823, 6.139, 9.261], [4.89, 4.415, 6.92], [9.782, 10.819, 7.011], [1.017, 4.818, 3.162], [9.957, 2.471, 5.151], [10.804, 6.932, 1.014], [4.16, 10.021, 5.019], [1.632, 9.708, 8.019], [9.399, 7.526, 3.986], [8.916, 9.393, 0.582], [7.504, 5.228, 10.271], [5.853, 10.552, 1.71], [7.397, 1.854, 2.625]], "O": [[3.667, 2.154, 4.244], [10.234, 4.264, 6.195], [7.054, 3.189, 10.617], [5.918, 2.554, 7.189], [11.124, 10.843, 8.662], [1.234, 5.008, 4.958], [5.948, 5.803, 0.139], [8.696, 10.658, 10.323], [2.837, 9.386, 6.605], [2.863, 9.884, 9.503], [3.218, 1.764, 1.002], [8.309, 2.588, 5.872], [9.124, 1.62, 3.505], [9.793, 7.177, 5.841], [5.278, 8.604, 8.892], [5.061, 0.252, 5.812], [6.533, 2.046, 4.325], [2.686, 8.814, 3.646], [2.044, 3.387, 2.703], [1.644, 5.723, 7.432], [0.467, 6.151, 10.5], [5.748, 6.517, 2.839], [4.698, 10.15, 0.352], [10.364, 3.792, 3.565], [8.436, 9.104, 4.265], [1.131, 8.067, 8.501], [7.409, 1.377, 8.943], [5.4, 1.386, 2.19], [2.417, 11.067, 4.889], [5.119, 4.205, 2.781], [11.038, 4.914, 1.422], [4.43, 6.211, 7.266], [10.268, 6.108, 7.975], [5.853, 4.78, 5.394], [0.887, 2.31, 5.237], [2.604, 6.005, 2.599], [3.202, 7.193, 9.89], [9.751, 10.505, 1.807], [7.681, 3.893, 2.771], [8.992, 2.498, 1.126], [1.787, 1.871, 10.057], [7.17, 7.204, 6.95], [10.245, 1.593, 7.215], [0.237, 3.553, 8.573], [9.138, 9.127, 7.809], [7.229, 0.783, 0.877], [5.125, 8.579, 5.732], [4.688, 2.155, 9.622], [7.931, 0.056, 6.519], [8.534, 4.068, 8.851], [1.159, 8.038, 1.311], [4.952, 10.005, 3.258], [8.13, 6.165, 3.955], [10.989, 6.615, 3.151], [3.977, 7.647, 1.142], [3.819, 4.175, 0.817], [2.707, 4.456, 9.603], [7.093, 9.204, 1.096], [1.175, 7.554, 5.467], [7.442, 11.055, 3.152], [10.157, 1.728, 10.094], [10.09, 0.348, 5.145], [9.248, 7.79, 1.923], [10.046, 8.175, 10.823], [8.734, 5.314, 0.552], [3.409, 3.354, 6.607], [5.866, 4.493, 8.684], [10.862, 9.29, 3.857], [1.953, 1.0, 7.479], [0.257, 9.856, 6.438], [8.019, 6.71, 9.329]], "Ti": [[8.846, 7.393, 7.65], [9.262, 10.656, 3.625], [4.084, 8.806, 10.243], [4.719, 5.822, 1.473], [5.487, 7.717, 7.282], [1.183, 9.231, 4.882], [9.374, 4.047, 1.887], [0.388, 6.102, 6.204], [6.756, 1.382, 5.998], [6.558, 5.185, 3.718]]}}, "structure_relaxed_by_dft": {"cubic_cell_side_angstrom": 11.115, "positions_angstrom": {"Ge": [[9.945, 4.345, 7.939], [6.262, 2.733, 8.976], [2.613, 7.742, 2.264]], "Nb": [[8.383, 1.423, 10.521], [3.904, 2.713, 2.47], [3.305, 2.893, 10.54], [2.506, 1.715, 5.757], [0.482, 1.664, 8.782], [1.812, 6.117, 9.234], [4.876, 4.438, 6.929], [9.753, 10.81, 7.009], [1.006, 4.801, 3.153], [9.952, 2.47, 5.154], [10.789, 6.93, 1.014], [4.149, 10.008, 5.031], [1.619, 9.679, 8.02], [9.379, 7.508, 3.965], [8.881, 9.389, 0.559], [7.455, 5.219, 10.245], [5.822, 10.537, 1.703], [7.413, 1.818, 2.608]], "O": [[3.656, 2.093, 4.213], [10.241, 4.247, 6.192], [7.028, 3.17, 10.6], [5.923, 2.592, 7.157], [11.11, 10.825, 8.663], [1.248, 5.018, 4.939], [5.922, 5.812, 0.147], [8.692, 10.632, 10.27], [2.849, 9.358, 6.626], [2.839, 9.846, 9.504], [3.241, 1.739, 0.993], [8.303, 2.595, 5.838], [9.143, 1.611, 3.474], [9.762, 7.14, 5.836], [5.284, 8.597, 8.901], [5.015, 0.275, 5.854], [6.503, 2.034, 4.317], [2.684, 8.786, 3.655], [2.038, 3.375, 2.688], [1.672, 5.693, 7.4], [0.47, 6.131, 10.491], [5.721, 6.514, 2.851], [4.661, 10.142, 0.358], [10.341, 3.798, 3.563], [8.432, 9.087, 4.287], [1.112, 8.029, 8.483], [7.397, 1.353, 8.91], [5.421, 1.398, 2.166], [2.391, 11.018, 4.901], [5.099, 4.204, 2.789], [11.001, 4.914, 1.421], [4.414, 6.23, 7.293], [10.279, 6.094, 7.98], [5.85, 4.808, 5.412], [0.918, 2.311, 5.232], [2.597, 5.992, 2.553], [3.184, 7.165, 9.877], [9.722, 10.499, 1.785], [7.648, 3.856, 2.786], [8.959, 2.502, 1.116], [1.775, 1.87, 10.079], [7.157, 7.194, 6.933], [10.223, 1.601, 7.213], [0.263, 3.552, 8.577], [9.131, 9.11, 7.79], [7.238, 0.753, 0.871], [5.127, 8.567, 5.72], [4.675, 2.142, 9.551], [7.918, 0.058, 6.478], [8.518, 4.04, 8.841], [1.158, 8.056, 1.292], [4.932, 10.026, 3.273], [8.131, 6.13, 3.919], [10.991, 6.618, 3.138], [3.981, 7.658, 1.137], [3.833, 4.154, 0.8], [2.711, 4.437, 9.569], [7.065, 9.187, 1.088], [1.164, 7.557, 5.467], [7.43, 11.03, 3.164], [10.141, 1.729, 10.059], [10.083, 0.355, 5.142], [9.225, 7.788, 1.929], [9.998, 8.134, 10.795], [8.683, 5.303, 0.563], [3.408, 3.352, 6.586], [5.87, 4.506, 8.685], [10.841, 9.289, 3.832], [1.954, 0.996, 7.481], [0.249, 9.843, 6.435], [7.993, 6.682, 9.299]], "Ti": [[8.841, 7.375, 7.621], [9.262, 10.639, 3.614], [4.073, 8.778, 10.241], [4.692, 5.811, 1.482], [5.482, 7.725, 7.287], [1.172, 9.235, 4.87], [9.329, 4.06, 1.885], [0.4, 6.093, 6.202], [6.721, 1.382, 5.968], [6.534, 5.171, 3.72]]}}, "run_times": ["melt and quench on the learned potential PET-MAD-S 1.6 (with VASP's single points, to correct its pressure), 6 runs (99 to 102 atoms): 12,163 to 13,301 s each on 4 vCPUs (AMD EPYC).", "r²SCAN+rVV10 relaxation in VASP, 6 runs (99 to 102 atoms): 590 to 6,457 s each on 16 vCPUs (AMD EPYC).", "r²SCAN response to a field in VASP, 4 runs (99 to 102 atoms): 2,858 to 5,239 s each on 16 vCPUs (AMD EPYC).", "r²SCAN+rVV10 force constants in VASP, 4 runs (99 to 102 atoms): 1,284 to 1,842 s each on 16 vCPUs (AMD EPYC).", "r²SCAN+rVV10 elastic constants in VASP, 6 runs (99 to 102 atoms): 1,847 to 3,313 s each on 16 vCPUs (AMD EPYC).", "HSE06 levels in VASP, 4 runs (99 to 102 atoms): 208 to 607 s each on 16 vCPUs (AMD EPYC, Intel Xeon).", "r²SCAN optical spectrum in VASP, 4 runs (99 to 102 atoms): 857 to 1,585 s each on 16 vCPUs (AMD EPYC, Intel Xeon).", "r²SCAN response to a field in VASP (again, by damped steps, as the Born charges had missed their sum rule), 3 runs (99 to 102 atoms): 3,421 to 7,764 s each on 16 vCPUs (AMD EPYC, Intel Xeon)."]}